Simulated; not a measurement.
{"formula": "BaSiTeO6", "space_group": "P312", "property": "Raman spectrum", "method": {"name": "harmonic modes at Γ, from force constants, Born charges and Raman tensors by perturbation theory in r²SCAN, with Placzek's formula for a powder's areas at 532 nm and 300 K, off resonance", "program": "The DFT code, with our own scripts for the modes, their symmetries and their areas", "known_error": "In our tests on 40 insulators, half of 110 measured Raman lines were met within 1.4%, and nine in ten within 7%; the line of largest area was the one that is measured strongest in 8 of 10 crystals (whose spectra we took from memory), and no efficiency was set against a measured one."}, "notes": ["Strongest means of largest area. Widths aren't calculated, and a narrow line may stand taller.", "Only a few kinds of bond are examined in naming a mode's motion, so it may also stretch others.", "The values leave out spin–orbit coupling.", "The remaining notes are on the crystal's structure and ground state.", "The gap in r²SCAN is typically 20 to 30% too narrow, by our tests."], "structure": {"cell": {"a": 4.98, "c": 5.849}, "sites": [["Ba", "1a", 0, 0, 0], ["Si", "1d", "1/3", "2/3", 0.5], ["Te", "1f", "2/3", "1/3", 0.5], ["O", "6l", 0.0185, 0.3964, 0.6794]], "relaxed_in": "r²SCAN", "starting_structure": "a calculated one, made by putting other elements into a structure from the Materials Project or the Crystallography Open Database and relaxing it with the learned potential PET-OMat"}, "values": {"lines_allowed_by_symmetry": 11, "strongest_line_cm-1": 743, "strongest_line_percent_of_area": 63, "strongest_line_efficiency_1e-9_per_cm_per_sr": 280, "total_efficiency_1e-9_per_cm_per_sr": 450, "lines": [{"frequency_cm-1": 95, "symmetry": "E", "area_percent_of_strongest": "<1", "kinetic_energy_and_motion": "Ba 64%, Te 18%"}, {"frequency_cm-1": 246, "symmetry": "E", "area_percent_of_strongest": 6, "kinetic_energy_and_motion": "O 99%"}, {"frequency_cm-1": 334, "symmetry": "A1", "area_percent_of_strongest": 2, "kinetic_energy_and_motion": "O 100%"}, {"frequency_cm-1": 344, "symmetry": "E", "area_percent_of_strongest": 2, "kinetic_energy_and_motion": "O 80%, Te 20%"}, {"frequency_cm-1": 452, "symmetry": "E", "area_percent_of_strongest": 2, "kinetic_energy_and_motion": "O 85%"}, {"frequency_cm-1": 505, "symmetry": "E", "area_percent_of_strongest": 5, "kinetic_energy_and_motion": "O 47%, Si 41%"}, {"frequency_cm-1": 559, "symmetry": "E", "area_percent_of_strongest": 4, "kinetic_energy_and_motion": "O 61%, Si 38%; stretches Si–O"}, {"frequency_cm-1": 621, "symmetry": "E", "area_percent_of_strongest": 5, "kinetic_energy_and_motion": "O 91%; stretches Te–O"}, {"frequency_cm-1": 692, "symmetry": "A1", "area_percent_of_strongest": 31, "kinetic_energy_and_motion": "O 100%; stretches Si–O"}, {"frequency_cm-1": 743, "symmetry": "A1", "area_percent_of_strongest": 100, "kinetic_energy_and_motion": "O 100%; stretches Te–O"}, {"frequency_cm-1": 747, "symmetry": "E", "area_percent_of_strongest": 4, "kinetic_energy_and_motion": "O 97%; stretches Te–O"}], "optical_modes_by_where_symmetry_allows_them": {"Raman": "3A1", "infrared": "5A2", "Raman and infrared": "8E"}, "mean_electronic_permittivity": 3.17}, "ground_state": {"method": "r²SCAN", "program": "dft", "energy_above_hull_meV_per_atom": 18, "magnetic_order": "none"}, "notes_on_the_results": {"notes": ["In the vibration at 743 cm⁻¹, with the largest move of an atom taken as 0.1 Å, the first-order changes of length include +0.03 Å for Si–O (1.81 Å long), +0.09 Å for Te–O (1.93 Å long) and −0.08 Å for Ba–O (2.69 Å long).", "Polar modes are given at their transverse frequencies, with only the Raman area that is scattered within about 15 cm⁻¹ of those. Their longitudinal and oblique waves scatter at other frequencies, up to 815 cm⁻¹, and are left out of the lines, the total and the shares.", "A separate calculation of its harmonic spectrum, by frozen waves, found no imaginary mode at its own wavevectors."]}, "run_times": {"this_property": ["r²SCAN DFPT Γ-point phonons, permittivity and Born charges with their ground state (9 atoms, 81 k-points, further k-points of its own for the field's response): 16 s on 16 vCPUs (AMD EPYC).", "r²SCAN DFPT Raman tensors and χ⁽²⁾ with their ground state (9 atoms, 48 k-points, 4×4×4 k-mesh for the density and further k-points of its own for the field's response): 24 s on 16 vCPUs (Intel Xeon 6975P-C).", "Together these used 11 vCPU-minutes."]}}